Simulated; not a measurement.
{"material": "amorphous SiO₂/largely crystalline HfO₂ with an oxide layer of 75% Sr and 25% Ga", "family": "dipole layers between amorphous silica and largely crystalline hafnia", "design": {"dopant": "Sr", "codopant": "Ga", "share": 25}, "added_cations_1e14_per_cm2": {"Ga": 1.81, "Sr": 5.44}, "method": "Learned potentials made this structure. NEP89 quenched the two films, and PET-MAD relaxed them, and then, with every mass set to 25 u, melted the middle of the stack at 5000 K, held it at 3200 K for 4.5 ps, cooled it to 1400 K in 9 ps and then to 100 K, and relaxed it. r²SCAN at 500 eV (PAW, Γ point, dipole correction) then relaxed it for up to 12 steps, towards 0.12 eV/Å. Atoms tagged 0 stayed where the potentials put them, and those tagged 2 moved as one body. The undoped stacks' and crystalline oxides' values were calculated beforehand in the DFT code, with the same PAW files. A threshold shift is the vacuum step of a blank, which is the same stack with a layer of HfO₂, less this stack's.", "check_against_measurements": "This method missed its check: for six elements, differences between mean shifts were 0.32 V off, where 0.25 was allowed and predicting no change gives 0.44. That supports a large change's direction, and not its size. The other quantities are unchecked. No measured shift was compared for Ga. Measured with Sr alone, in other stacks: the most negative of five caps of unknown dose (Kirsch et al., Applied Physics Letters, 2008), whose shifts were 0.25 to 0.6 V in size (Sivasubramani et al., VLSI Symposium 2007).", "limits": "There is no silicon channel, gate metal or fixed charge, and the layer was put at the interface by hand. The potentials have no explicit long-range electrostatics. PET-MAD's energies favour large dipoles more than r²SCAN's do, so it probably exaggerates differences between layers. The slab's free faces can set its gap. The melt's height is fixed by an assumed volume for each oxide, which the added thickness mostly repeats.", "note": "This is one small glass. Its step scatters from glass to glass by 0.6 to 1.2 V, depending on the layer, so only the mean of many is a prediction. A state's shares are as the DFT code divides it among the atoms, and another division would give other shares.", "zero_of_the_shifts": "The blank only adds HfO₂ to HfO₂, which should shift nothing, yet its vacuum step lies 0.26 ± 0.05 V from that of the stack with no layer, for an unknown cause. So the zero of these shifts is unsure by about that much, and those from the blank were mostly more negative than the measured ones.", "threshold_shift_of_all_cells_V": {"mean": -0.777, "standard_error": 0.074, "cells": 128, "mean_from_the_stack_with_no_layer": -0.512}, "r2SCAN": {"vacuum_step_hafnia_less_silica_eV": -0.809, "slab_gap_eV": 4.184, "highest_filled_state_shares": {"O": 0.94, "Si": 0.01, "Hf": 0.04, "Sr": 0.01, "Ga": 0.0}, "lowest_empty_state_shares": {"O": 0.44, "Si": 0.0, "Hf": 0.53, "Sr": 0.02, "Ga": 0.0}, "threshold_shift_V": -1.118, "largest_force_left_eV_per_angstrom": 0.117, "dopants": {"Ga": {"effective_coordination_number": 3.96, "oxygen_bond_angstrom": 1.843, "share_of_its_oxygens_on_Si": 0.43, "share_of_its_oxygens_on_Hf": 0.71}, "Sr": {"effective_coordination_number": 5.19, "oxygen_bond_angstrom": 2.523, "share_of_its_oxygens_on_Si": 0.38, "share_of_its_oxygens_on_Hf": 0.71}}, "Si_O_Si_bridges": 44, "oxygens_on_one_Si": 8, "O_O_bonds": 0}, "structure_from_the_learned_potentials": {"cell_angstrom": [10.5, 10.5, 29.0], "elements": "O O O O Si O O Si Si Si O O Si O O O O Si Si O O O O O Si Si O Si O O O O O Si Si Si O Si Si Si Si O O O O O O Si O O O O O O O O O O Si Si Si O O Si O O Si O O O Si O O O O O Hf O O Hf O O O O Hf O O O O O O O Hf O Hf O Hf O O Hf O O Hf Hf Hf Hf O Hf Hf O O Hf O O Hf O O O O O O Hf Hf O Hf O O O O O Hf Hf Hf O O Hf O Hf O O Hf O O O Sr O O O Sr O O O O Sr Sr Sr Sr O O Ga Ga", "tags": "10110100000110001001000101100101011111111000110110010101111011101001000121111222212212211111221112221112111221121212212121112112121222221221122211111111111111111", "positions_angstrom": [[4.043, 7.897, 10.699], [8.428, 9.501, 7.432], [1.231, 2.758, 9.607], [6.479, 0.86, 15.109], [6.46, 1.243, 5.956], [9.177, 8.041, 14.783], [7.334, 5.438, 5.673], [0.918, 10.482, 6.47], [5.293, 10.36, 8.201], [8.407, 6.592, 6.131], [3.147, 2.494, 6.039], [9.825, 5.584, 13.766], [7.309, 8.004, 11.314], [2.041, 4.934, 6.009], [6.105, 4.55, 7.923], [6.341, 0.931, 7.548], [5.394, 10.455, 9.804], [0.314, 2.493, 8.283], [7.405, 8.448, 8.128], [1.925, 9.371, 10.116], [0.814, 1.424, 7.193], [8.409, 8.034, 5.301], [5.873, 8.886, 7.739], [4.78, 5.534, 9.745], [0.693, 5.272, 6.877], [6.382, 0.286, 11.033], [5.579, 1.294, 12.004], [3.574, 0.929, 6.084], [9.287, 2.164, 8.676], [5.149, 2.976, 10.066], [3.861, 0.274, 7.56], [2.421, 8.798, 12.625], [2.281, 0.068, 5.572], [0.54, 9.331, 9.265], [2.927, 4.462, 12.75], [9.668, 4.39, 14.924], [6.324, 3.889, 12.322], [0.625, 6.468, 9.63], [9.247, 1.42, 10.129], [8.785, 6.869, 13.737], [2.506, 8.22, 11.17], [7.872, 6.982, 7.624], [10.147, 10.115, 5.522], [5.003, 0.852, 5.286], [6.802, 9.473, 11.924], [10.292, 7.888, 9.503], [0.218, 3.897, 7.542], [5.247, 2.881, 11.724], [3.78, 3.053, 12.395], [9.927, 5.966, 6.106], [1.153, 6.205, 8.105], [6.222, 6.842, 11.507], [7.592, 0.254, 5.296], [1.73, 6.821, 10.75], [3.555, 4.084, 8.05], [7.779, 0.99, 10.614], [3.857, 5.65, 12.118], [8.598, 7.593, 12.234], [0.492, 3.672, 10.79], [6.264, 4.364, 6.291], [4.711, 6.464, 11.027], [10.15, 0.062, 9.912], [1.528, 4.025, 11.955], [4.898, 4.13, 8.963], [9.83, 2.549, 11.2], [6.743, 2.852, 5.841], [3.355, 4.049, 6.424], [10.409, 5.082, 10.17], [0.94, 9.397, 7.674], [4.732, 4.597, 5.736], [8.635, 9.6, 5.823], [7.55, 8.391, 9.756], [4.522, 9.553, 21.898], [2.64, 1.24, 15.08], [0.519, 10.286, 16.849], [5.818, 3.979, 19.685], [9.56, 4.702, 18.271], [7.291, 0.807, 23.658], [1.993, 9.551, 21.692], [0.751, 2.554, 23.281], [7.29, 7.809, 23.67], [8.47, 6.355, 18.697], [7.29, 4.302, 23.664], [4.847, 4.307, 23.707], [0.708, 1.292, 15.384], [4.847, 7.801, 23.709], [4.526, 2.556, 21.893], [8.486, 9.253, 18.345], [3.115, 0.89, 20.096], [5.83, 6.117, 17.781], [9.804, 2.559, 18.496], [3.082, 9.215, 17.864], [5.996, 2.554, 23.287], [9.769, 9.553, 21.901], [4.159, 2.624, 19.391], [3.182, 6.326, 17.858], [7.369, 2.507, 19.477], [4.848, 0.806, 23.709], [7.242, 6.062, 21.709], [5.994, 9.553, 23.29], [0.779, 5.612, 17.687], [3.334, 7.822, 20.096], [7.437, 2.206, 16.033], [0.745, 6.054, 23.283], [1.044, 2.467, 19.73], [1.965, 9.539, 19.526], [7.422, 1.139, 17.835], [3.407, 7.804, 22.178], [5.99, 6.055, 23.29], [5.725, 1.196, 19.654], [8.385, 3.448, 14.437], [8.654, 7.805, 22.192], [5.758, 9.21, 17.688], [7.24, 9.555, 21.705], [6.847, 5.807, 19.667], [4.524, 6.056, 21.89], [10.103, 4.308, 23.712], [8.356, 4.282, 20.115], [2.044, 7.807, 23.656], [4.695, 2.945, 17.464], [9.77, 6.057, 21.897], [1.851, 6.022, 19.415], [6.84, 9.854, 19.333], [0.919, 7.871, 19.205], [3.41, 4.305, 22.175], [2.719, 4.8, 14.249], [8.375, 0.777, 20.093], [1.997, 2.556, 21.692], [6.165, 7.798, 19.783], [2.044, 4.301, 23.649], [4.484, 7.762, 18.43], [3.412, 0.804, 22.176], [8.658, 4.306, 22.19], [10.104, 0.805, 23.71], [9.773, 2.558, 21.898], [0.749, 9.551, 23.282], [0.514, 4.445, 19.838], [8.661, 0.805, 22.187], [2.044, 0.802, 23.646], [0.234, 0.583, 13.688], [9.489, 0.468, 18.027], [1.994, 6.06, 21.696], [10.101, 7.802, 23.714], [7.246, 2.56, 21.703], [4.421, 0.522, 16.501], [5.986, 3.898, 15.407], [9.154, 1.212, 15.984], [3.191, 4.299, 20.09], [2.418, 0.651, 12.662], [7.321, 6.272, 14.179], [0.394, 3.379, 15.248], [0.498, 0.459, 19.506], [9.189, 5.171, 16.258], [8.502, 10.285, 13.89], [2.555, 4.16, 16.409], [7.677, 7.507, 16.714], [1.064, 7.887, 16.604], [7.512, 3.707, 17.693], [2.297, 2.53, 18.28], [6.861, 4.514, 13.931], [5.817, 4.383, 17.176]]}, "structure_after_r2SCAN": {"cell_angstrom": [10.5, 10.5, 29.0], "elements": "O O O O Si O O Si Si Si O O Si O O O O Si Si O O O O O Si Si O Si O O O O O Si Si Si O Si Si Si Si O O O O O O Si O O O O O O O O O O Si Si Si O O Si O O Si O O O Si O O O O O Hf O O Hf O O O O Hf O O O O O O O Hf O Hf O Hf O O Hf O O Hf Hf Hf Hf O Hf Hf O O Hf O O Hf O O O O O O Hf Hf O Hf O O O O O Hf Hf Hf O O Hf O Hf O O Hf O O O Sr O O O Sr O O O O Sr Sr Sr Sr O O Ga Ga", "tags": "10110100000110001001000101100101011111111000110110010101111011101001000121111222212212211111221112221112111221121212212121112112121222221221122211111111111111111", "positions_angstrom": [[3.965, 7.868, 10.715], [8.428, 9.501, 7.432], [1.211, 2.767, 9.612], [6.173, 0.652, 14.927], [6.46, 1.243, 5.956], [8.966, 7.837, 14.829], [7.334, 5.438, 5.673], [0.918, 10.482, 6.47], [5.293, 10.36, 8.201], [8.407, 6.592, 6.131], [3.147, 2.494, 6.039], [9.571, 5.418, 13.7], [7.235, 7.985, 11.294], [2.041, 4.934, 6.009], [6.105, 4.55, 7.923], [6.341, 0.931, 7.548], [5.357, 10.434, 9.797], [0.314, 2.493, 8.283], [7.405, 8.448, 8.128], [1.864, 9.364, 10.136], [0.814, 1.424, 7.193], [8.409, 8.034, 5.301], [5.873, 8.886, 7.739], [4.74, 5.506, 9.765], [0.693, 5.272, 6.877], [6.335, 0.285, 11.023], [5.52, 1.288, 11.976], [3.574, 0.929, 6.084], [9.287, 2.164, 8.676], [5.065, 2.907, 9.995], [3.861, 0.274, 7.56], [2.334, 8.783, 12.641], [2.281, 0.068, 5.572], [0.503, 9.32, 9.256], [2.842, 4.431, 12.736], [9.341, 4.192, 14.824], [6.181, 3.913, 12.165], [0.579, 6.462, 9.618], [9.206, 1.406, 10.118], [8.571, 6.725, 13.724], [2.438, 8.21, 11.188], [7.872, 6.982, 7.624], [10.147, 10.115, 5.522], [5.003, 0.852, 5.286], [6.728, 9.454, 11.896], [10.249, 7.879, 9.469], [0.218, 3.897, 7.542], [5.13, 2.844, 11.647], [3.664, 3.016, 12.328], [9.927, 5.966, 6.106], [1.153, 6.205, 8.105], [6.15, 6.833, 11.48], [7.592, 0.254, 5.296], [1.657, 6.816, 10.759], [3.555, 4.084, 8.05], [7.73, 0.977, 10.578], [3.784, 5.632, 12.141], [8.481, 7.553, 12.262], [0.428, 3.679, 10.771], [6.264, 4.364, 6.291], [4.636, 6.439, 11.044], [10.102, 0.046, 9.889], [1.439, 4.047, 11.939], [4.898, 4.13, 8.963], [9.795, 2.532, 11.186], [6.743, 2.852, 5.841], [3.355, 4.049, 6.424], [10.342, 5.078, 10.131], [0.94, 9.397, 7.674], [4.732, 4.597, 5.736], [8.635, 9.6, 5.823], [7.539, 8.382, 9.752], [3.981, 9.35, 21.725], [2.317, 1.15, 15.023], [0.129, 10.1, 16.806], [5.295, 3.758, 19.511], [9.066, 4.502, 18.154], [6.75, 0.603, 23.485], [1.452, 9.348, 21.519], [0.21, 2.35, 23.107], [6.75, 7.606, 23.496], [7.952, 6.144, 18.567], [6.75, 4.099, 23.491], [4.306, 4.104, 23.533], [0.401, 1.115, 15.38], [4.306, 7.598, 23.536], [3.985, 2.352, 21.72], [8.008, 9.068, 18.2], [2.609, 0.69, 19.923], [5.328, 5.9, 17.599], [9.278, 2.375, 18.391], [2.645, 9.045, 17.704], [5.455, 2.35, 23.114], [9.228, 9.349, 21.728], [3.645, 2.422, 19.208], [2.669, 6.176, 17.69], [6.851, 2.301, 19.304], [4.308, 0.602, 23.536], [6.701, 5.859, 21.536], [5.453, 9.35, 23.117], [0.3, 5.408, 17.558], [2.829, 7.629, 19.922], [7.069, 2.031, 15.86], [0.205, 5.85, 23.11], [0.525, 2.301, 19.588], [1.47, 9.384, 19.338], [6.952, 0.958, 17.637], [2.867, 7.6, 22.005], [5.449, 5.851, 23.117], [5.207, 0.977, 19.414], [8.088, 3.267, 14.265], [8.114, 7.602, 22.018], [5.33, 8.971, 17.493], [6.7, 9.352, 21.532], [6.314, 5.588, 19.503], [3.984, 5.852, 21.717], [9.562, 4.104, 23.538], [7.82, 4.078, 19.954], [1.503, 7.603, 23.483], [4.201, 2.78, 17.276], [9.23, 5.854, 21.724], [1.348, 5.856, 19.268], [6.347, 9.641, 19.174], [0.428, 7.707, 19.028], [2.87, 4.101, 22.002], [2.598, 4.734, 14.234], [7.847, 0.568, 19.919], [1.456, 2.353, 21.519], [5.655, 7.592, 19.613], [1.503, 4.097, 23.476], [3.99, 7.574, 18.257], [2.872, 0.6, 22.002], [8.118, 4.102, 22.017], [9.563, 0.602, 23.536], [9.232, 2.354, 21.724], [0.208, 9.348, 23.109], [-0.01, 4.281, 19.712], [8.12, 0.602, 22.014], [1.503, 0.598, 23.473], [-0.022, 0.409, 13.668], [9.022, 0.281, 17.918], [1.454, 5.857, 21.523], [9.561, 7.598, 23.54], [6.705, 2.356, 21.53], [4.112, 0.322, 16.354], [5.664, 3.701, 15.212], [8.813, 1.071, 15.882], [2.662, 4.093, 19.906], [2.164, 0.64, 12.654], [7.072, 6.175, 14.095], [0.073, 3.206, 15.162], [-0.015, 0.288, 19.412], [8.764, 4.948, 16.128], [8.275, 10.073, 13.903], [2.127, 4.017, 16.336], [7.225, 7.319, 16.607], [0.654, 7.67, 16.47], [7.031, 3.522, 17.534], [1.762, 2.328, 18.112], [6.614, 4.415, 13.838], [5.359, 4.176, 16.965]]}, "run_times": ["melt and quench of 2 cells with the learned potential PET-MAD, 64 runs (161 atoms): 2,079 to 7,228 s each on 4 vCPUs (AMD EPYC, Intel Xeon).", "r²SCAN relaxation, 128 runs (161 atoms): 100 to 903 s each on 16 vCPUs (AMD EPYC, Intel Xeon).", "HSE06 single point, 4 runs (161 atoms): 386 to 603 s each on 16 vCPUs (AMD EPYC)."]}